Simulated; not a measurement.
{"formula": "InHfSe2", "space_group": "R3m", "property": "relaxed structure and formation energy", "method": {"name": "r²SCAN+rVV10", "program": "dft"}, "notes": ["A learned potential took the relaxation's first steps, and DFT finished it. No distortion of lower symmetry was looked for, except any that an order of spins or orbitals brings, so the crystal may be unstable against one.", "The values with spin–orbit coupling rest on a further run, with no atom moved. All the others leave it out.", "The hull is built from a list of measured and predicted phases of these elements, in the same method. Most of those were relaxed by a learned potential and then loosely by DFT, which in a few left the potential's cell as it was.", "In our tests the cohesive energies of 22 transition metals missed by 0.4 eV per atom on average, and a compound carries its elements' errors in proportion.", "The states at the Fermi level are averaged over about 0.1 eV.", "A label such as Se1 counts that element's sites, in the structure's order.", "The formation energy is relative to fcc In, hcp Hf and trigonal Se.", "Our list of phases has no other structure of this formula, so none was compared."], "values": {"formation_energy_eV_per_atom": -1.069, "energy_above_hull_meV_per_atom": 90, "cohesive_energy_eV_per_atom": 4.75, "band_gap_eV": 0.0, "states_at_fermi_level_per_eV_per_atom": 0.43, "unenhanced_sommerfeld_coefficient_mJ_per_K2_per_mol_of_atoms": 1.0, "density_g_per_cm3": 7.41, "volume_Å3_per_atom": 25.27, "magnetic_order": "none", "formation_energy_with_spin_orbit_eV_per_atom": -1.065, "band_gap_with_spin_orbit_eV": 0.0, "states_at_fermi_level_with_spin_orbit_per_eV_per_atom": 0.44, "dimensions_of_bonding": 3, "is_polar": true, "nearest_neighbours_Å": {"Hf–Se": 2.66, "In–Se": 3.39}, "neighbours": {"In": "6 Se (3 at 3.39 and 3 at 3.52 Å) and 6 In at 3.66 Å", "Hf": "6 Se (3 at 2.66 and 3 at 2.67 Å) and 6 Hf at 3.66 Å [HfSe₆ octahedron, angles 87 to 93°]", "Se1": "3 Hf at 2.66 Å and 3 In at 3.52 Å", "Se2": "3 Hf at 2.67 Å and 3 In at 3.39 Å"}, "lowest_mixture_of_other_formulas": [{"formula": "HfSe2", "space_group": "P-3m1", "share_of_atoms": 0.75, "formation_energy_eV_per_atom": -1.545, "structure_is_from": "the Materials Project"}, {"formula": "In", "share_of_atoms": 0.25}], "energy_above_that_mixture_meV_per_atom": 90}, "structure": {"cell": {"a": 3.662, "c": 26.112}, "sites": [["In", "3a", 0, 0, 0], ["Hf", "3a", 0, 0, 0.1637], ["Se", "3a", 0, 0, 0.5591], ["Se", "3a", 0, 0, 0.7681]], "relaxed_in": "r²SCAN+rVV10", "before_relaxation": {"source": "a calculated one from the Alexandria database", "space_group": "R3m", "cell": {"a": 3.689, "c": 26.416}, "sites": [["In", "3a", 0, 0, 0], ["Hf", "3a", 0, 0, 0.1633], ["Se", "3a", 0, 0, 0.5586], ["Se", "3a", 0, 0, 0.7679]]}}, "notes_on_the_results": {"notes": ["Through its 6 Se, In shares a face with 1 Hf, edges with 6 In and 3 Hf, and corners with 9 Hf. Through its 6 Se, Hf shares a face with 1 In, edges with 3 In and 6 Hf, and corners with 9 In.", "No lower state came from starting with parallel or opposed spins. The first, coarse run had moments, which died in the relaxation."], "on_the_method": {"known_error": "On compounds with a large volume per atom in our tests, it missed measured formation enthalpies by 0.06 eV per atom and volumes by 1.7% on average. Its competing phases and elements may have used any of our builds. Put on one zero, their energies agreed within 0.13 meV per atom in nine of ten, but about one magnetic run in fifty ended in another state."}}, "run_times": {"relaxation_and_ground_state": ["The learned potential PET-MAD, first guess at the structure, which DFT may not use (4 atoms): 11 s on 4 vCPUs (Intel Xeon).", "r²SCAN+rVV10 single point, 7 runs: from 9 s to 15 s (both of those: 4 atoms, 432 k-points, spin-polarised, light settings) on 4 vCPUs, summing to 79 s.", "r²SCAN+rVV10 single point, 2 runs (8 atoms, 196 k-points, spin-polarised, light settings): 7 to 13 s each on 16 vCPUs (Intel Xeon).", "r²SCAN+rVV10 relaxation, 3 runs (4 atoms): from 11 s (432 k-points, spin-polarised, 6 steps) to 19 s (2,700 k-points, 5 steps) on 16 vCPUs, summing to 43 s.", "r²SCAN+rVV10 single point with band energies (4 atoms, 512 k-points, bands at 267 k-points): 30 s on 4 vCPUs (Intel Xeon).", "r²SCAN+rVV10 single point with density of states (4 atoms, 1,728 k-points): 11 s on 16 vCPUs (Intel Xeon).", "r²SCAN+rVV10+SOC single point with density of states (4 atoms, 1,728 k-points): 15 s on 16 vCPUs (AMD EPYC).", "Together these used 32 vCPU-minutes."]}}